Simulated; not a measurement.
{"formula": "MnIn2SnI6", "space_group": "R3", "property": "magnetic ground state among collinear orders", "method": {"name": "r²SCAN+U+rVV10 (U = 1.7 eV on Mn)", "program": "dft", "known_error": "On oxides and halides with a U in our tests, it told rightly whether a magnet has a net moment or is an antiferromagnet in 158 of 184, missed measured ordered moments by 0.3 μB on average, and gave an order to 10 of 11 that really have none. Its competing phases and elements may have used any of our builds. Put on one zero, their energies agreed within 0.13 meV per atom in nine of ten, but about one magnetic run in fifty ended in another state."}, "notes": ["The moments are spins alone, and a site's is that within a sphere whose radius is about 0.4 of its atom's shortest bond.", "The values with spin–orbit coupling rest on a further run, with no atom moved and the spins started along c. All the others leave it out.", "In our tests on five chlorides and bromides, the gap in r²SCAN with a U was up to 1.5 eV too narrow.", "With spin–orbit coupling a gap in r²SCAN+U+rVV10 is usually too narrow, so it needn't be nearer the real one than the gap without."], "caution": "Some of these results are doubtful; see the notes after them.", "structure": {"cell": {"a": 8.253, "c": 20.291}, "sites": [["Mn", "3a", 0, 0, 0], ["In", "3a", 0, 0, 0.2124], ["In", "3a", 0, 0, 0.7083], ["Sn", "3a", 0, 0, 0.4989], ["I", "9b", 0.0224, 0.6058, 0.7527], ["I", "9b", 0.0799, 0.3434, 0.5903]], "relaxed_in": "r²SCAN+U+rVV10 (U = 1.7 eV on Mn)", "starting_structure": "a calculated one from the Alexandria database"}, "values": {"magnetic_order": "antiferromagnetic", "kind_of_order_is_decided_in_this_method": true, "net_moment_μB_per_formula_unit": 0.0, "site_moments_μB": {"Mn": [4.6, -4.6]}, "with_spin_orbit": {"sizes_of_spin_moments_μB": {"Mn": 4.59}}, "without_it_on_the_same_k_points": {"sizes_of_spin_moments_μB": {"Mn": 4.6}}, "list_of_orders": [{"order": "the ground state's order (spins opposed in 2/3 of the Mn–Mn pairs at 8.25 Å and 1/3 at 8.27 Å)", "energy_meV_per_magnetic_atom": -8.6}, {"order": "spins opposed in none of the Mn–Mn pairs at 8.25 Å and all at 8.27 Å", "energy_meV_per_magnetic_atom": -8.1}, {"order": "spins opposed in 2/3 of the Mn–Mn pairs at 8.25 Å and 2/3 at 8.27 Å", "energy_meV_per_magnetic_atom": -1.1}, {"order": "parallel spins", "energy_meV_per_magnetic_atom": 0}]}, "ground_state": {"method": "r²SCAN+U+rVV10", "program": "dft", "energy_above_hull_meV_per_atom": 72}, "notes_on_the_results": {"notes": ["By their coarse meshes of k-points, the list's energies can be several meV off.", "Spins are opposed in 2/3 of the Mn–Mn pairs at 8.25 Å and in 1/3 at 8.27 Å. The spins form alternating (101) layers, 6.7 Å apart. With its spins parallel, the net moment is 5.00 μB per formula unit, which counts the spin outside the spheres too.", "This is the lowest state found from four collinear starts. The list's distances and energies, per Mn, are from rougher runs with fewer k-points, on the structure relaxed from parallel spins. With the full k-points, and relaxed only where that promised a gain, this state lies 3.6 meV per Mn below parallel spins. Relaxing this order promised next to no gain, so its structure is the one to which the parallel start relaxed.", "The ground state's band edges weren't searched for again with spin–orbit coupling, so its gap with that may be too wide."]}}